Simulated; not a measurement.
{"step": "CoH(PF3)* → Co(PF3)* + H*", "face": "CoSi(100)", "about": "Part of a network of reactions for the thermal atomic layer deposition of CoSi on itself. The slab was cut from the crystal at rev-vdW-DF2's lattice (a = 4.419 Å), and is 7.5 Å thick, with its lowest 50% of atoms held and Co and Si outermost. In rev-vdW-DF2 it had the lowest surface energy, by only 1 to 3%, of 29 endings of 6 low-index faces that aren't polar, each in its smallest cell, at chemical potentials midway between those of the film's equilibria with its two neighbouring solids. In rev-vdW-DF2's tests of this slab with Cl, CO and an adatom, a finer k-mesh than the energies' moved an energy of adsorption by up to 0.008 eV (0.5%), a wider cell (where the site was the same) by 0.005 eV (0.3%), and more held layers by 0.01 eV (0.7%), where the percentages are of those energies' mean size. The clean slab has no moment in rev-vdW-DF2, but r²SCAN+rVV10 has a magnetic state that is 20 meV an atom lower, which isn't used.", "method": "Plane-wave PAW DFT in our DFT code. rev-vdW-DF2 made the structures and vibrations, from starts that learned potentials proposed, and r²SCAN+rVV10, optB88-vdW and RPBE are single points on those structures. optB88-vdW is close kin to rev-vdW-DF2, so their agreement shows little, and RPBE has no dispersion, so it binds large fragments too weakly. A star marks what is adsorbed. Each fragment is alone in its cell on a clean face, where a film that grows is crowded and rough. Energies are electronic, with no zero-point energy unless they say so. The slab is Co48Si48, with its lowest 48 atoms held, in a cell of 1.17 nm² by 25 Å, with a dipole correction. Its k-mesh is 2×2 shifted for structures and 3×3 for energies, which are extrapolated from a Gaussian smearing of 0.2 eV. Each energy had a search for lower electronic states. rev-vdW-DF2's also tested for a magnet, and the other methods have spin only where it found one. Wavenumbers are with the slab held still, so by the reduced mass the stretch of a bond to one of its atoms is too low, by up to about half where that atom is much the lighter. Reactants and products are each at their lowest found, and apart, from runs that aren't among those timed here. Atoms count as bonded within 1.22 times the sum of their covalent radii plus 0.1 Å, and hollows of different stacking aren't told apart.", "search": "The learned potential PET-MAD began 18 scans and 40 guesses with the bonds half made, and refined the lowest, which it also tried at 24 other places. Another learned potential climbed from 32 copies of the lowest tops. DFT tried 2 of the lowest paths, and a lower one may exist. Moves between sites and conformers are taken to be faster than the step. One calculator jumped between all these structures, which is the likely cause of any warning on its trajectory's energy.", "known_errors": ["Against 15 barriers of small molecules on Ru, Rh, Ir and NiAl, derived from measurements (three are those of functionals that match molecular beams, one of them RPBE), the mean absolute error was 0.41 eV (46% of the mean size) in rev-vdW-DF2, 0.50 (55%) in r²SCAN+rVV10, 0.35 (39%) in optB88-vdW and 0.16 (18%) in RPBE. On average rev-vdW-DF2 put the 7 from the gas 0.56 eV (77%) too low, the 5 splittings on the surface 0.29 eV (31%) too low and the 3 recombinations 0.28 eV (22%) too high. In rev-vdW-DF2, 29 differences between them of over 0.2 eV (0.87 on average) were 58% off, and 86% had the right sign. So rev-vdW-DF2 missed our pass mark (0.2 eV and 25%, with differences under 50% off and 85% right in sign). RPBE met it. Trends between faces are barely tested. No measured case had a halogen, a precursor or a large ligand, or was on Mo or a silicide.", "In all 26 whole reactions that were checked against tabulated enthalpies (of metal halides, carbonyls and RuO₄), all four methods put the way from the gaseous precursor to the film too far uphill, by a mean 1.6 to 1.9 eV a molecule (47% to 57% of the mean size). Their spread doesn't show this error, and how it's shared among the steps is unknown.", "A random 162 steps were searched again on PET-MAD alone, about three times as hard and from another seed. In rev-vdW-DF2 its top was over 0.1 eV lower (about 14% of a typical barrier) in 24, and that much higher in 11. Only 10 of the lower ones were converged saddles that lead to the products, and those were at most 0.5 eV lower.", "As a test of the program alone, VASP made r²SCAN+rVV10 single points on the same structures for 1099 steps of smaller fragments without spin. Its barriers differed from our DFT code's by a mean 0.004 eV (0.6% of their mean size), and by at most 0.03."], "outcome": "The top is a saddle that was converged on DFT's forces, with a negative curvature along its mode. DFT relaxations from its two sides gave the structures before and after it. Those could stop at 0.05 eV/Å, so either may be a shelf and no true minimum.", "top_above_the_reactants_eV": {"rev-vdW-DF2": 0.49, "r²SCAN+rVV10": 0.54, "optB88-vdW": 0.48, "RPBE": 0.48, "range": "0.06 eV, 12% of their mean size (0.06 eV without RPBE)"}, "reaction_energy_eV": {"rev-vdW-DF2": 0.43, "r²SCAN+rVV10": 0.43, "optB88-vdW": 0.44, "RPBE": 0.45, "range": "0.02 eV, 5% of their mean size (0.01 eV without RPBE)", "signs": "agree"}, "rates": {"about": "By transition-state theory, at kT/h over the highest in free energy of the top and the two sides, with no tunnelling, diffusion or count of equivalent paths. Where two fragments meet, a constant is per site, and is to be multiplied by both coverages. The adsorbate's atoms vibrate harmonically on a rigid slab, with imaginary modes and those under 50 cm⁻¹ raised to that, which understates the entropy of what is loosely bound.", "°C": [200, 300, 400], "forward": {"rev-vdW-DF2_zero_point_change_to_the_top_eV": -0.05, "rev-vdW-DF2_prefactor_over_the_top_at_300_°C_per_s": "1.4e+13", "log10_rate_constant_per_s": {"rev-vdW-DF2": [8.5, 9.4, 10.0], "r²SCAN+rVV10": [7.9, 8.9, 9.6], "optB88-vdW": [8.5, 9.3, 10.0], "RPBE": [8.4, 9.3, 9.9], "range": [0.6, 0.5, 0.4], "range_without_RPBE": [0.6, 0.5, 0.4]}}, "backward": {"rev-vdW-DF2_zero_point_change_to_the_top_eV": -0.03, "rev-vdW-DF2_prefactor_over_the_top_at_300_°C_per_s": "1.6e+13", "log10_rate_constant_per_s": {"rev-vdW-DF2": [12.9, 13.0, 13.1], "r²SCAN+rVV10": [12.3, 12.5, 12.7], "optB88-vdW": [13.0, 13.1, 13.1], "RPBE": [13.0, 13.1, 13.1], "range": [0.7, 0.6, 0.4], "range_without_RPBE": [0.7, 0.6, 0.4]}}}, "in_rev-vdW-DF2": {"apart": {"CoH(PF3)*": "Co to 3 Co and 2 Si; H to 1 Co", "Co(PF3)*": "Co to 3 Co and 2 Si; P to 1 Co", "H*": "H to 1 Co and 1 Si"}, "along_the_path": {"before": {"eV_against_the_top_on_the_structures_mesh": -0.5, "parting_Co1–H6_Å": 1.67, "bonded": "Co to 3 Co and 2 Si; H to 1 Co"}, "top": {"eV_against_the_top_on_the_structures_mesh": 0.0, "parting_Co1–H6_Å": 2.88, "bonded": "Co to 3 Co and 2 Si; H to 1 Co"}, "after": {"eV_against_the_top_on_the_structures_mesh": -0.06, "parting_Co1–H6_Å": 3.36, "bonded": "Co to 3 Co and 2 Si; H to 1 Co and 1 Si"}}, "at_the_top": {"bonds_to_the_slab_Å": {"Co1–Si(s)": [2.2, 2.2], "Co1–Co(s)": [2.44, 2.64, 2.71], "H6–Co(s)": [1.53]}, "own_bonds_Å": {"Co1–P3": 2.06, "F2–P3": 1.59, "P3–F4": 1.59, "P3–F5": 1.6}, "bader_charge_e": -0.55, "bader_charges_e": {"Co1": -0.22, "F2": -0.79, "P3": 2.27, "F4": -0.8, "F5": -0.81, "H6": -0.2}, "work_function_eV": {"clean": 4.79, "with_it": 5.16}, "d_band_centre_of_the_bonded_atoms_when_clean_eV": -1.15, "largest_move_of_a_slab_atom_Å": 0.2, "wavenumbers_cm-1": "441i 26 38 44 94 139 152 235 244 328 340 344 370 495 766 797 810 1753", "structure_Å": "Co1 0.00 0.00 1.11; F2 0.64 0.29 4.20; P3 1.22 -0.03 2.76; F4 2.02 -1.35 3.15; F5 2.47 0.96 2.84; H6 -0.46 -2.83 1.43; Co(s) -1.36 0.17 -0.91; Si(s) 0.81 -0.78 -0.78; Si(s) 0.20 1.95 0.13; Co(s) 2.36 0.78 0.03; Co(s) -0.74 -2.29 0.02"}}, "doubts": ["Some of these results are doubtful; see the notes after them."], "notes_on_the_results": {"doubts": ["Co(PF3)* has a moment, but r²SCAN+rVV10 would make the whole slab a magnet. So that method ran without spin, and its energy includes rev-vdW-DF2's change with spin, of -0.07 eV."]}, "run_times": ["a search for a fragment's poses with the learned potential PET-MAD (102 atoms): 785 s on 16 vCPUs (AMD EPYC).", "a search for a step's saddles with the learned potential PET-MAD (102 atoms): 875 s on 16 vCPUs (Intel Xeon).", "rev-vdW-DF2 search for a saddle and its ends in our DFT code, with the learned potential PET-MAD choosing the steps (102 atoms): 816 s on 16 vCPUs (AMD EPYC).", "rev-vdW-DF2 relaxation of a slab in our DFT code (96 atoms): 26 s on 16 vCPUs (AMD EPYC).", "rev-vdW-DF2 single point on a slab in our DFT code, with a search for lower electronic states, 3 runs (96 to 102 atoms): 18 to 1,630 s each on 16 vCPUs (AMD EPYC, Intel Xeon).", "r²SCAN+rVV10 single point on a slab in our DFT code, with a search for lower electronic states, 2 runs (96 to 102 atoms): 153 to 173 s each on 16 vCPUs (AMD EPYC).", "optB88-vdW single point on a slab in our DFT code, with a search for lower electronic states, 2 runs (96 to 102 atoms): 42 to 157 s each on 16 vCPUs (AMD EPYC, Intel Xeon).", "RPBE single point on a slab in our DFT code, with a search for lower electronic states, 2 runs (96 to 102 atoms): 36 to 82 s each on 16 vCPUs (AMD EPYC, Intel Xeon).", "searches for saddles and their ends with a learned potential, and not DFT (102 atoms): 23 s on one shared H100.", "rev-vdW-DF2 force constants of an adsorbate by finite differences in our DFT code (102 atoms): 624 s on 16 vCPUs (AMD EPYC)."]}